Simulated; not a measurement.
{"formula": "ZnS", "space_group": "P6_3mc", "property": "lattice thermal conductivity", "of": {"temperature_K": 600}, "method": {"name": "the phonons' Boltzmann equation with three-phonon, four-phonon and isotope scattering, and wave-like tunnelling between branches, on forces from r²SCAN", "program": "The DFT code, phono3py 4.13 and FourPhonon 1.3, with our own scripts for the force constants", "known_error": "Our test against measurement left out runs that failed such a check."}, "notes": ["An element's sites are numbered in the order in which the structure lists them.", "Wavevectors q are in the reciprocal axes of the conventional cell.", "The remaining notes are on the crystal's structure and ground state.", "The gap in r²SCAN is typically 20 to 30% too narrow, by our tests."], "caution": "Some of these results are doubtful; see the notes after them.", "values": {"conductivity_W_per_m_K": null}, "structure": {"cell": {"a": 3.811, "c": 62.244}, "sites": [["Zn", "2a", 0, 0, 0], ["Zn", "2a", 0, 0, 0.15], ["Zn", "2a", 0, 0, 0.2999], ["Zn", "2b", "1/3", "2/3", 0.05], ["Zn", "2b", "1/3", "2/3", 0.1999], ["Zn", "2b", "1/3", "2/3", 0.3499], ["Zn", "2b", "1/3", "2/3", 0.45], ["Zn", "2b", "1/3", "2/3", 0.6], ["Zn", "2b", "1/3", "2/3", 0.7499], ["Zn", "2b", "1/3", "2/3", 0.9], ["S", "2a", 0, 0, 0.0375], ["S", "2a", 0, 0, 0.1874], ["S", "2a", 0, 0, 0.3374], ["S", "2b", "1/3", "2/3", 0.0875], ["S", "2b", "1/3", "2/3", 0.2374], ["S", "2b", "1/3", "2/3", 0.3874], ["S", "2b", "1/3", "2/3", 0.4875], ["S", "2b", "1/3", "2/3", 0.6375], ["S", "2b", "1/3", "2/3", 0.7874], ["S", "2b", "1/3", "2/3", 0.9375]], "relaxed_in": "r²SCAN", "starting_structure": "a calculated one from the Materials Project"}, "ground_state": {"method": "r²SCAN", "program": "dft", "energy_above_hull_meV_per_atom": 0, "magnetic_order": "none"}, "notes_on_the_results": {"notes": ["The conductivity isn't settled, since the mesh of phonons is too coarse for it.", "The solution itself came to 10.9 W/(m K), as a mean over directions. That and the figures below may be far off, and count as no values. The force constants were fitted to the forces in 36 randomly displaced supercells, with Born charges found by perturbation theory with r²SCAN.", "By direction, the solution came to 9.45 W/(m K) in the plane of a and b, and 13.7 along c. These values by direction aren't settled, since the mesh of phonons is too coarse for them.", "The heat capacity is 2.06 MJ/(m³ K). In displacements as large as classical thermal motion's, the cubic forces are 29% of the harmonic ones. The strongest bonds set that figure, which says little of a loosely held atom. Over all the modes, most of which carry little heat, the phonons' widths are on average 4.0% of their frequencies. Four-phonon collisions make 31% of the scattering of those that carry the heat.", "Half of the heat is carried by phonons below 53 cm⁻¹, and nine tenths below 120, in a spectrum that reaches 342 and whose widest gap runs from 208 to 272. Half is carried by free paths of over 93 nm, in modes that hold 1.1% of the heat capacity. Half is carried by phonons that are faster than 2.5 km/s, and half by those that live longer than 38 ps. These medians follow whichever modes still carry the heat, so more scattering can raise them.", "By frequency, in steps of 20 cm⁻¹ from zero, the shares of the heat are 12, 24, 19, 21, 12, 2 and 5%, with 5% above 140. By branch, counted from the lowest at each wavevector, the first 6 carry 9, 8, 6, 6, 4 and 4%, and the other 114 together 63%.", "These are the 8 modes with the largest shares of the heat on this mesh of 147 wavevectors, each with its number of equivalent wavevectors, its frequency, speed and lifetime, and their joint share: branch 8 at q = (0, 0, 1/3), ×2, 21 cm⁻¹, 5.9 km/s, 200 ps, 5.5%; branch 1 at q = (1/7, 0, 1/3), ×12, 37 cm⁻¹, 2.3 km/s, 56 ps, 4.7%; branch 2 at q = (1/7, 0, 1/3), ×12, 39 cm⁻¹, 2.2 km/s, 56 ps, 4.2%; branch 27 at q = (1/7, 0, 1/3), ×12, 79 cm⁻¹, 3.9 km/s, 15 ps, 3.7%; branch 27 at q = (1/7, 0, 0), ×6, 79 cm⁻¹, 4.8 km/s, 16 ps, 3.0%; branch 4 at q = (0, 0, 1/3), ×2, 10 cm⁻¹, 2.7 km/s, 520 ps, 2.9%; branch 3 at q = (0, 0, 1/3), ×2, 10 cm⁻¹, 2.7 km/s, 520 ps, 2.9%; branch 2 at q = (1/7, 0, 0), ×6, 39 cm⁻¹, 2.2 km/s, 58 ps, 2.2%. The modes nearest Γ also stand for the longer waves that the mesh misses, so their shares, and those of the lowest frequencies, depend on the mesh. The four-phonon rates are sampled at random, so the lifetime and share of a mode that is scattered mostly that way can be far off.", "It would be 53% higher without four-phonon scattering, 4% higher with one isotope of each element, and the same by relaxation times, which treat every collision as resisting the flow. Tunnelling between modes gives 6% of it, or 0.66 W/(m K), which is left out of the shares of the heat above. Our own correction for the longest sound waves, which phono3py's mesh samples poorly, has taken 15% off the conductivity. In grains of 100 nm, whose walls scatter every phonon, it is 5.66 W/(m K), or 52% as much. Of the heat in those grains, tunnelling aside, half is carried below 76 cm⁻¹ and nine tenths below 138, and the lowest three branches carry 15%. Tunnelling isn't calculated again for the mean values without four-phonon scattering, with one isotope of each element and in grains, but is held at 0.66 W/(m K).", "By the fitted force constants, the lowest optical mode at Γ is 14 cm⁻¹, moving the atoms mostly perpendicular to c, with 67% of its kinetic energy on Zn (13% on Zn2 and 13% on Zn5) and 33% on S; and the lowest mode of the waves that double the cell, at A, is 7 cm⁻¹, moving the atoms mostly perpendicular to c, with 67% of its kinetic energy on Zn and 33% on S. Under 40 cm⁻¹ the fit can be off by tens of cm⁻¹, and can hide a weak instability.", "At 600 K its phonons are strongly damped. Heat then also shifts their frequencies, which is left out, and can change the value by a third or more.", "In its harmonic spectrum, by frozen waves, a mode at Γ or on the zone's boundary is too soft, beside the calculation's noise, to be sure of its frequency or that it's real."]}, "run_times": {"this_property": ["Drawing of randomly displaced supercells: 4 s on 4 vCPUs (Intel Xeon).", "r²SCAN single point, 40 runs: from 40 s (120 atoms, 9 k-points) to 5.4 min (200 atoms, 12 k-points) on 16 vCPUs (AMD EPYC), summing to 63 min.", "r²SCAN DFPT permittivity and Born charges with their ground state (40 atoms, 49 k-points, further k-points of its own for the field's response): 3.4 min on 16 vCPUs (AMD EPYC).", "phono3py and FourPhonon, phonon Boltzmann transport with three-phonon scattering and randomly sampled four-phonon processes, after a fit of force constants to given forces (40 atoms, 147 three-phonon q-points): 18 min on 16 vCPUs (AMD EPYC).", "Together these used 22 vCPU-hours."]}}